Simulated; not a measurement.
{"formula": "Ga2SbAs", "space_group": "P-4m2", "property": "surface energy and band edges", "of": {"face": "(0 0 1)", "terminations": ["half a plane of Ga, with As at 1.37 Å beneath it as cut", "half a plane of Ga, with Sb at 1.57 Å beneath it as cut"]}, "method": {"name": "r²SCAN+rVV10 on a slab, with HSE06 for the band edges that are marked so", "program": "dft", "known_error": "In our tests on ten faces, ionisation energies were on average 0.4 eV off in HSE06 and 0.8 in r²SCAN, and up to 1.1 and 1.7 too low (MgO), and seven faces' affinities 0.3 and 0.4 eV off on average, and up to 0.9 and 1.2; the surface energy is untested."}, "notes": ["The cut leaves half of one plane on each side, and a face that ends in a whole plane can have very different values.", "The cut breaks 5.8 Ga–As (2.49 Å) and 5.8 Ga–Sb (2.61 Å) bonds per nm², for the two new faces together.", "The slab's two sides differ, so its energy and stress are their means, and any pair of numbers is in the order of the terminations.", "The slab is bare and stoichiometric. A learned potential (PET-OMat) chose its cut and starting positions, from which r²SCAN+rVV10 relaxed it, with its middle held. A reconstruction may have been missed.", "The remaining notes are on the crystal's structure and ground state.", "The ground state's two gaps alone don't show whether spin–orbit coupling has inverted the bands.", "With spin–orbit coupling a gap in r²SCAN+rVV10 is usually too narrow, unless the bands are inverted, so it needn't be nearer the real one than the gap without."], "caution": "Some of these results are doubtful; see the notes after them.", "structure": {"cell": {"a": 4.157, "c": 5.88}, "sites": [["Ga", "2g", 0, 0.5, 0.2672], ["Sb", "1a", 0, 0, 0], ["As", "1c", 0.5, 0.5, 0.5]], "relaxed_in": "r²SCAN+rVV10", "starting_structure": "an ordered model of a disordered alloy, made by putting other elements into a structure from the Materials Project or the Crystallography Open Database and relaxing it with the learned potential PET-OMat", "slab": {"atoms": 32, "thickness_A": 23.5, "surface_cell": {"a": 5.88, "b": 5.88, "gamma": 90.0}}}, "values": {"mean_surface_energy_J_per_m2": 0.96, "ionisation_energy_eV": [4.64, 4.44], "electron_affinity_eV": [4.34, 4.14], "ionisation_energy_hse06_eV": [4.75, 4.57], "electron_affinity_hse06_eV": [4.09, 3.91], "mean_tensile_surface_stress_averaged_over_directions_N_per_m": 0.1, "outer_atoms_move_out_from_slab_middle_A": [{"Ga": -1.11}, {"Ga": -1.35}]}, "ground_state": {"method": "r²SCAN+rVV10", "program": "dft", "energy_above_hull_meV_per_atom": 35, "magnetic_order": "none"}, "notes_on_the_results": {"notes": ["Relaxing moves Ga atoms by up to 1.4 Å, so the values are of a face that has rearranged, and may no longer end as it was cut.", "The values leave out spin–orbit coupling, which takes the crystal's gap from 0.30 to 0.12 eV, and can move both band edges. If it inverts the bands, the real face may have states that cross the gap.", "Another cut of this face, which the learned potential puts about as low or lower, wasn't calculated to the end or failed a check.", "The remaining notes are on the crystal's structure and ground state.", "In r²SCAN+rVV10, a gap as narrow as this crystal's is often half the real one, or less."]}, "run_times": {"this_property": ["The learned potential PET-OMat, first guess at the structure, which DFT may not use (4 atoms): 12 s on 4 vCPUs (AMD EPYC).", "The learned potential PET-OMat, screening and relaxations of candidate slabs, 3 runs (at most 128 atoms): from 38 s (1 face) to 2.8 min (12 faces) on 16 vCPUs, summing to 4.0 min.", "r²SCAN+rVV10 relaxation in a fixed cell, 6 runs (cell with vacuum): from 11 s (16 atoms, 24 k-points, 4 steps) to 37 s (40 atoms, 12 k-points, 4 steps) on 16 vCPUs (AMD EPYC), summing to 2.5 min.", "r²SCAN+rVV10 single point, 13 runs: from 8 s (8 atoms, 1,200 k-points) to 58 s (32 atoms, 100 k-points, cell with vacuum) on 16 vCPUs (AMD EPYC), summing to 5.1 min.", "r²SCAN+rVV10 single point, 7 runs: from 8 s (4 atoms, 315 k-points) to 25 s (28 atoms, 6 k-points, cell with vacuum) on 4 vCPUs (AMD EPYC), summing to 1.8 min.", "r²SCAN+rVV10 single point with band energies, 3 runs (cell with vacuum): from 36 s (32 atoms, 25 k-points, bands at 24 k-points) to 69 s (40 atoms, 20 k-points, bands at 22 k-points) on 16 vCPUs (AMD EPYC), summing to 2.6 min.", "r²SCAN+rVV10 single point with band energies (4 atoms, 245 k-points, bands at 1 k-point): 6 s on 4 vCPUs (AMD EPYC).", "HSE06 single point with band energies (4 atoms, 245 k-points, bands at 3 k-points): 19 s on 16 vCPUs (AMD EPYC).", "HSE06 single point, 3 runs (cell with vacuum): from 2.4 min (16 atoms, 12 k-points) to 13 min (28 atoms, 6 k-points) on 16 vCPUs (AMD EPYC), summing to 21 min.", "Together these used 9.7 vCPU-hours.", "These runs were for 4 cuts of its faces together."]}}